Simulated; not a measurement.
{"formula": "ErBiI6", "space_group": "C2", "property": "refractive index and optical absorption", "method": {"name": "r²SCAN+rVV10 by independent particles, moved to HSE06's gap, without excitons, local fields, phonons or spin–orbit coupling", "program": "our DFT code", "known_error": "We have no test with 4f electrons held in the core, and in our tests on 54 other crystals with direct gaps over 1.2 eV, it missed the refractive index measured below the gap by 3% on average."}, "notes": ["The onsets share the error of HSE06's gap. In our tests on 56 compounds of Tl, Pb or Bi, HSE06 without spin–orbit coupling missed the measured gap by 0.5 eV on average, and was usually too wide.", "Coordinates of k are in the reciprocal axes of the conventional cell.", "The remaining notes are on the crystal's structure and ground state.", "Er is calculated as trivalent, with its 4f electrons held in the core, so their moment and levels are left out. Its PAW file is pslibrary's, regenerated with an added f projector that was set by agreement with VASP.", "Without spin–orbit coupling, the gap in r²SCAN+rVV10 of a compound of Pb, Bi or Po can be far wider than the real one, as it is in PbTe and Bi₂Te₃.", "With spin–orbit coupling a gap in r²SCAN+rVV10 is usually too narrow, so it needn't be nearer the real one than the gap without.", "The ground state's values with spin–orbit coupling are our DFT code's without it, plus the changes that VASP finds in r²SCAN, since our DFT code can't add it with our PAW files that hold 4f electrons in the core."], "caution": "Some of these results are doubtful; see the notes after them.", "structure": {"cell": {"a": 7.506, "b": 12.999, "c": 7.398, "beta": 109.61}, "sites": [["Er", "2a", 0, 0, 0], ["Bi", "2a", 0, 0.3333, 0], ["I", "4c", 0.2431, 0.1621, 0.255], ["I", "4c", 0.2419, 0.9997, 0.7495], ["I", "4c", 0.2461, 0.8384, 0.2519]], "relaxed_in": "r²SCAN+rVV10", "starting_structure": "a calculated one from the Open Quantum Materials Database"}, "values": {"refractive_index_at_long_wavelengths": 2.32, "electronic_permittivity": 5.4, "refractive_index_at_589_nm": 2.49, "refractive_index_at_589_nm_by_polarisation": {"perpendicular to the ab plane": 2.44, "along b": 2.52, "along a": 2.52}, "birefringence_at_long_wavelengths": 0.054, "birefringence_at_589_nm": 0.074, "abbe_number": 10, "onset_of_direct_absorption_at_1_per_μm_eV": 3.68, "onset_above_band_gap_eV": 0.21, "onset_of_direct_absorption_at_10_per_μm_eV": 3.74, "direct_absorption_at_589_nm_per_μm": 0, "efficiency_of_an_ideal_solar_cell_0.5_μm_thick_by_direct_absorption_percent": 0.6}, "ground_state": {"method": "r²SCAN+rVV10", "program": "our DFT code", "energy_above_hull_meV_per_atom": 3, "magnetic_order_without_4f_moments": "none"}, "notes_on_the_results": {"notes": ["Every transition is moved up by 0.49 eV, which makes the least direct gap 3.68 eV, as in HSE06. The band gap in HSE06 is 3.47 eV, and without phonons nothing is absorbed between the two.", "The transition across r²SCAN+rVV10's least direct gap, at the zone-boundary point k = (0, 1, 0), is weak: its Kane energy 2|p|²/m is 0.08 eV, as a mean over polarisations. The first transition at that point whose mean Kane energy is 1 eV or more lies 0.25 eV higher. But absorption is strong just above that gap, so the transition across the least direct gap doesn't describe the edge.", "The polarisations' onsets lie close together: their spread, from where one reaches 1 per μm to where all do, is 0.05 eV.", "Up to 11 eV, the mean ε₂, smoothed by 0.1 eV, has peaks of 13 at 4.1 eV, 11 at 4.8 eV and 5.1 at 7.8 eV.", "Local fields would lower the index and the absorption most for light polarised perpendicular to its layers. In our tests on four layered semiconductors, that index less the one within the layers was 0.2 to 0.6 too high, so a large birefringence may be half the real one, and a small one many times too small or of the wrong sign. If p, d or f levels of Bi and I form a band edge, spin–orbit coupling mixes them, which can brighten a weak or forbidden transition, though not one that parity forbids. The 4f electrons of Er are held in the core, so every transition from or to them is missing, and the real crystal can absorb light below these onsets.", "Spin–orbit coupling, which is left out, narrows the least direct gap by an estimated 1.02 eV, and may move the onsets by as much. The Abbe number would be lower, with the edge so near to blue light. A solar cell's efficiency could be far from this one.", "The remaining notes are on the crystal's structure and ground state.", "The ground state's band edges weren't searched for again with spin–orbit coupling, so its gap with that may be too wide."]}, "run_times": {"this_property": ["Our DFT code, HSE06 single point with band energies (8 atoms, 3×3×3 k-mesh, bands at 9 k-points): 1.7 min on 16 vCPUs (AMD EPYC).", "Our DFT code, r²SCAN+rVV10 single point with independent-particle optics (8 atoms, 60 k-points, 126 bands, k·p interpolation between the k-points): 55 s on 4 vCPUs (AMD EPYC).", "Our DFT code, r²SCAN+rVV10 single point with independent-particle optics (8 atoms, 60 k-points, 1 k-point for the optics, 27 empty bands): 35 s on 4 vCPUs (AMD EPYC).", "Together these used 33 vCPU-minutes."]}}